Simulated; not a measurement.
{"formula": "Nb2IrAl3", "space_group": "P6_3/mmc", "property": "relaxed structure and formation energy", "method": {"name": "r²SCAN", "program": "dft", "known_error": "On alloys and other crystals with few anions or none in our tests, it missed measured formation enthalpies by 0.05 eV per atom and volumes by 1.5% on average. Its competing phases and elements may have used any of our builds. Put on one zero, their energies agreed within 0.13 meV per atom in nine of ten, but about one magnetic run in fifty ended in another state."}, "notes": ["A learned potential took the relaxation's first steps, and DFT finished it. No distortion of lower symmetry was looked for, except any that an order of spins or orbitals brings, so the crystal may be unstable against one.", "The values with spin–orbit coupling rest on a further run, with no atom moved. All the others leave it out.", "The hull is built from a list of measured and predicted phases of these elements, in the same method. Most of those were relaxed by a learned potential and then loosely by DFT, which in a few left the potential's cell as it was.", "In our tests the cohesive energies of 22 transition metals missed by 0.4 eV per atom on average, and a compound carries its elements' errors in proportion.", "The states at the Fermi level are averaged over about 0.1 eV.", "The formation energy is relative to bcc Nb, fcc Ir and fcc Al.", "Our list of phases has no other structure of this formula, so none was compared.", "The relaxed crystal is itself among the listed phases, one from the Materials Project."], "structure": {"cell": {"a": 5.179, "c": 7.982}, "sites": [["Nb", "4f", "1/3", "2/3", 0.0729], ["Ir", "2a", 0, 0, 0], ["Al", "6h", 0.8308, 0.6616, 0.25]], "relaxed_in": "r²SCAN", "before_relaxation": {"source": "a calculated one from the Materials Project", "space_group": "P6_3/mmc", "cell": {"a": 5.187, "c": 7.99}, "sites": [["Nb", "4f", "1/3", "2/3", 0.0728], ["Ir", "2a", 0, 0, 0], ["Al", "6h", 0.8308, 0.6616, 0.25]]}}, "values": {"formation_energy_eV_per_atom": -0.703, "energy_above_hull_meV_per_atom": 0, "cohesive_energy_eV_per_atom": 5.83, "band_gap_eV": 0.0, "states_at_fermi_level_per_eV_per_atom": 0.52, "unenhanced_sommerfeld_coefficient_mJ_per_K2_per_mol_of_atoms": 1.23, "density_g_per_cm3": 8.22, "volume_Å3_per_atom": 15.45, "magnetic_order": "none", "formation_energy_with_spin_orbit_eV_per_atom": -0.702, "band_gap_with_spin_orbit_eV": 0.0, "states_at_fermi_level_with_spin_orbit_per_eV_per_atom": 0.5, "dimensions_of_bonding": 3, "is_polar": false, "nearest_neighbours_Å": {"Ir–Al": 2.51, "Nb–Nb": 2.83}, "neighbours": {"Nb": "4 Nb (1 at 2.83 and 3 at 3.21 Å), 9 Al (6 at 2.95 and 3 at 2.97 Å) and 3 Ir at 3.05 Å", "Ir": "6 Al at 2.51 Å and 6 Nb at 3.05 Å [icosahedron]", "Al": "2 Ir at 2.51 Å, 4 Al (2 at 2.55 and 2 at 2.63 Å) and 6 Nb (4 at 2.95 and 2 at 2.97 Å) [icosahedron]"}, "shortest_distances_of_other_pairs_Å": {"Ir–Ir": 3.99}, "lowest_mixture_of_other_formulas": [{"formula": "Nb6Ir7Al16", "space_group": "Fm-3m", "share_of_atoms": 0.691, "formation_energy_eV_per_atom": -0.8, "structure_is_by_analogy": true}, {"formula": "Nb2Al", "space_group": "P4_2/mnm", "share_of_atoms": 0.271, "formation_energy_eV_per_atom": -0.349, "structure_is_from": "the Materials Project"}, {"formula": "NbAl3", "space_group": "I4/mmm", "share_of_atoms": 0.038, "formation_energy_eV_per_atom": -0.481, "structure_is_from": "the Materials Project"}], "energy_above_that_mixture_meV_per_atom": -38}, "notes_on_the_results": {"notes": ["No lower state came from starting with parallel or opposed spins."]}, "run_times": {"relaxation_and_ground_state": ["The learned potential PET-MAD, first guess at the structure, which DFT may not use (12 atoms): 9 s on 4 vCPUs (AMD EPYC).", "r²SCAN single point, 12 runs: from 4 s (12 atoms, 245 k-points, light settings) to 63 s (24 atoms, 120 k-points, spin-polarised, light settings) on 4 vCPUs, summing to 3.6 min.", "r²SCAN relaxation (12 atoms, 245 k-points, 6 steps): 8 s on 4 vCPUs (Intel Xeon 6975P-C).", "r²SCAN single point with band energies (12 atoms, 320 k-points, bands at 129 k-points): 3 s on one H100 GPU.", "r²SCAN single point with density of states (12 atoms, 144 k-points, 1,152-point k-mesh for the density of states): 8 s on 4 vCPUs (AMD EPYC 9R45).", "r²SCAN+SOC single point with density of states (12 atoms, 144 k-points, 1,152-point k-mesh for the density of states): 82 s on 16 vCPUs (Intel Xeon).", "Together these used 38 vCPU-minutes and 3 s of an H100."]}}